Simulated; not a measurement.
{"formula": "InSn2Bi", "space_group": "P4/mmm", "property": "electric field gradients and quadrupole couplings", "method": {"name": "r²SCAN+rVV10", "program": "dft", "known_error": "In our tests on 74 crystals, 83 quadrupole couplings of various elements lay typically 10% from the measured ones, and within 25% four times in five, though small ones can be far off."}, "notes": ["The gradients are for atoms at rest. Vzz is the tensor's principal value of largest size. A coupling is the size of eQVzz/h, for the isotope's tabulated quadrupole moment Q (Stone, IAEA, INDC(NDS)-0833, 2021, and for Bi arXiv:2503.19488). The gradients are calculated with harder PAW data than usual, which can change the gradients at elements other than Bi by about a tenth.", "Spin–orbit coupling is left out, which can move the gradients at and beside In, Sn and Bi. In our tests it moved some heavy elements' by next to nothing, and Bi's in Bi₂Se₃ by over half."], "caution": "Some of these results are doubtful; see the notes after them.", "structure": {"cell": {"a": 4.039, "c": 6.791}, "sites": [["In", "1a", 0, 0, 0], ["Sn", "2h", 0.5, 0.5, 0.2417], ["Bi", "1b", 0, 0, 0.5]], "relaxed_in": "r²SCAN+rVV10", "starting_structure": "a calculated one from the Alexandria database"}, "values": {"sites": {"In": {"Vzz_1e21_V_per_m2": 0.97, "asymmetry": 0.0, "isotope": "115In", "quadrupole_coupling_size_MHz": 18.1, "highest_NQR_line_MHz": 3.02}, "Sn": {"Vzz_1e21_V_per_m2": 1.62, "asymmetry": 0.0}, "Bi": {"Vzz_1e21_V_per_m2": 10.6, "asymmetry": 0.0, "Vzz_axis": "along c (towards a neighbouring In)", "isotope": "209Bi", "quadrupole_coupling_size_MHz": 109, "highest_NQR_line_MHz": 18.1}}}, "ground_state": {"method": "r²SCAN+rVV10", "program": "dft", "energy_above_hull_meV_per_atom": 161, "magnetic_order": "none"}, "notes_on_the_results": {"notes": ["By Löwdin's projections, Bi's p orbital along the axis of Vzz holds 0.95 electrons, and the two across it 1.01 each on average. These counts move charge from anions to cations, so they compare only between sites with like neighbours, and to about 0.03 electron. In our tests an imbalance of under 0.2 electron followed the gradient poorly.", "At In and Sn, a coarser mesh of k-points may change the gradient by up to a quarter, or by 0.04 × 10²¹ V/m² where it is small."]}, "run_times": {"this_property": ["r²SCAN+rVV10 single point with electric field gradients, 2 runs (4 atoms, 800 eV cutoff): 20 s (3,584 k-points) and 38 s (8,800 k-points) on 16 vCPUs (AMD EPYC).", "r²SCAN+rVV10 single point (4 atoms, 1,960 k-points): 14 s on 4 vCPUs (AMD EPYC).", "Together these used 16 vCPU-minutes."]}}